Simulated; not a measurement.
{"formula": "CaTe2", "space_group": "I4/mcm", "property": "Seebeck coefficient against doping and temperature", "of": {"carriers": "electrons"}, "method": {"name": "Boltzmann equation at a constant relaxation time, on r²SCAN's bands with spin–orbit coupling and without rVV10", "program": "The DFT code and BoltzTraP2 26.3.1", "known_error": "In our tests on 18 doped crystals with gaps under 1 eV in r²SCAN, it missed 76 measured coefficients by 24 μV/K in the median, and nine in ten by under 100."}, "notes": ["BoltzTraP2 interpolated the bands from 442 k-points that symmetry leaves distinct, and misses further points near the edges by about 1 meV.", "Each mass is that of one parabolic band with as many electrons and the same conductivity or Seebeck coefficient. Those are of the electrons alone, and count the undoped crystal's own among them.", "The values without an axis are for grains of all orientations side by side.", "While one sign of carrier conducts, the coefficient depends on how the relaxation time changes with energy, and not on its length. The second set of values has scattering in proportion to the density of states, which in doped crystals missed measurements by more, nearly always falling short, and sometimes had the wrong sign.", "Doping only moves the Fermi level in the static crystal's bands, which is crude at 10²¹ per cm³. Phonon drag and polarons are left out, and whether the crystal can be so doped or so heated isn't calculated."], "caution": "Some of these results are doubtful; see the notes after them.", "structure": {"cell": {"a": 6.855, "c": 7.898}, "sites": [["Ca", "4a", 0, 0, 0.25], ["Te", "8h", 0.1438, 0.6438, 0]], "relaxed_in": "r²SCAN+rVV10", "starting_structure": "a calculated one from the Alexandria database"}, "values": {"net_doping_per_cm3": [1e+18, 1e+19, 1e+20, 1e+21], "seebeck_coefficient_microvolt_per_K": {"300 K": [-600, -439, -252, -111], "600 K": [-86, -302, -348, -170], "900 K": [-63, -110, -316, -198]}, "seebeck_coefficient_with_scattering_by_density_of_states_microvolt_per_K": {"300 K": [-175, -351, -172, -52], "600 K": [243, 227, -196, -133], "900 K": [172, 176, 99, -166]}, "seebeck_coefficient_by_axis_microvolt_per_K": {"a": {"300 K": [-602, -440, -253, -112], "600 K": [-98, -312, -349, -171], "900 K": [-73, -120, -320, -199]}, "c": {"300 K": [-546, -412, -225, -89], "600 K": [89, -122, -315, -150], "900 K": [80, 49, -216, -182]}}, "conductivity_over_relaxation_time_1e18_per_ohm_m_s": {"300 K": [0.062, 0.6, 5.9, 56], "600 K": [0.8, 0.94, 5.5, 52], "900 K": [3.3, 3.4, 6.0, 48]}, "conductivity_over_relaxation_time_by_axis_1e18_per_ohm_m_s": {"a": {"300 K": [0.089, 0.85, 8.5, 81], "600 K": [1.1, 1.3, 7.9, 75], "900 K": [4.7, 4.7, 8.6, 70]}, "c": {"300 K": [0.0093, 0.087, 0.83, 6.0], "600 K": [0.16, 0.14, 0.63, 5.2], "900 K": [0.64, 0.6, 0.7, 4.7]}}, "undoped_seebeck_coefficient_microvolt_per_K": {"300 K": -18, "600 K": -56, "900 K": -58}, "undoped_seebeck_coefficient_with_scattering_by_density_of_states_microvolt_per_K": {"300 K": 446, "600 K": 241, "900 K": 171}, "undoped_seebeck_coefficient_by_axis_microvolt_per_K": {"a": {"300 K": -34, "600 K": -68, "900 K": -67}, "c": {"300 K": 177, "600 K": 109, "900 K": 83}}, "undoped_conductivity_over_relaxation_time_1e18_per_ohm_m_s": {"300 K": 0.02, "600 K": 0.8, "900 K": 3.4}, "undoped_conductivity_over_relaxation_time_by_axis_1e18_per_ohm_m_s": {"a": {"300 K": 0.028, "600 K": 1.1, "900 K": 4.7}, "c": {"300 K": 0.0044, "600 K": 0.16, "900 K": 0.65}}, "undoped_carriers_of_each_sign_per_cm3": {"300 K": 1.4e+17, "600 K": 6e+18, "900 K": 2.7e+19}, "fermi_level_above_the_conduction_band_bottom_eV": {"300 K": [-0.12, -0.06, 0.01, 0.11], "600 K": [-0.21, -0.17, -0.07, 0.08], "900 K": [-0.26, -0.25, -0.15, 0.04]}, "conductivity_mass_in_electron_masses": {"300 K": [0.47, 0.47, 0.48, 0.51], "600 K": [0.52, 0.52, 0.52, 0.55], "900 K": [0.56, 0.56, 0.56, 0.58]}, "seebeck_mass_in_electron_masses": {"300 K": [3.0, 3.1, 3.2, 4.1], "600 K": [3.6, 3.6, 3.6, 3.7], "900 K": [3.3, 3.3, 3.3, 3.2]}, "highest_power_factor_over_relaxation_time_1e10_W_per_m_K2_s": {"300 K": 68, "600 K": 150, "900 K": 190}, "doping_at_that_power_factor_per_cm3": {"300 K": 1e+21, "600 K": 1e+21, "900 K": 1e+21}, "seebeck_coefficient_at_that_power_factor_microvolt_per_K": {"300 K": -111, "600 K": -170, "900 K": -198}, "gap_of_these_bands_eV": 0.27}, "ground_state": {"method": "r²SCAN+rVV10", "program": "dft", "energy_above_hull_meV_per_atom": 46, "magnetic_order": "none"}, "notes_on_the_results": {"notes": ["The undoped crystal's own electrons and holes change the coefficient by 10 μV/K or more up to 10¹⁸ per cm³ at 300 K, up to 10¹⁹ at 600 K and up to 10²⁰ at 900 K, and the second set's often at heavier doping and lower temperature too. Those values hang on the gap, and on giving electrons and holes the same relaxation time. r²SCAN usually makes a gap too narrow. HSE06 gives these bands a gap of 0.58 eV.", "The bands have a gap of 0.27 eV, against a gap of 0.32 eV without spin–orbit coupling.", "Within 0.3 eV of their bottom, the conduction bands have minima at a point near k = (0.27, 0.27, 0) (4 valleys). Here k is in the reciprocal axes of the conventional cell. Valleys with a barrier of under 15 meV between them count as one.", "The undoped values hang on the gap, and the coefficient above all on the assumption that electrons and holes have the same relaxation time. At 300, 600 and 900 K the two sets disagree even in its sign, so the bands alone don't settle it.", "The highest power factor is sought among the dopings of 10¹⁷ to 10²¹ per cm³ that give the coefficient the carriers' own sign, and leave the Fermi level within 0.5 eV of the gap. At 300, 600 and 900 K it is still rising at one of those limits.", "The remaining notes are on the crystal's structure and ground state.", "Learned potentials relaxed some other structures of this formula and put them higher, and DFT didn't calculate them, so one may still be lower.", "In r²SCAN+rVV10, a gap as narrow as this crystal's is often half the real one, or less."]}, "run_times": {"this_property": ["r²SCAN single point, 2 runs (6 atoms): 5 s (75 k-points) and 8 s (192 k-points) on 4 vCPUs (AMD EPYC).", "r²SCAN single point with band energies, 3 runs (6 atoms, 5×5×5 k-mesh): from 9 s (bands at 34 k-points) to 15 s (bands at 95 k-points) on 4 vCPUs (AMD EPYC), summing to 34 s.", "r²SCAN+SOC single point with band energies, 4 runs (6 atoms, 5×5×5 k-mesh): from 12 s (bands at 41 k-points) to 53 s (bands at 152 k-points) on 16 vCPUs (Intel Xeon), summing to 2.1 min.", "BoltzTraP2, band interpolation and Boltzmann transport (6 atoms, 3 bands, 442 irreducible k-points): 8 s on 4 vCPUs (Intel Xeon).", "BoltzTraP2, band interpolation and search for valleys (6 atoms, 3 bands, 442 irreducible k-points): 9 s on 4 vCPUs (Intel Xeon).", "Together these used 39 vCPU-minutes."]}}